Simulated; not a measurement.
{"material": "amorphous Ta₃₃Nb₃₀Ti₂₅Ga₁₂ oxide", "nominal_atomic_percent": {"Ga": 3.69, "Nb": 9.22, "O": 69.28, "Ta": 10.14, "Ti": 7.68}, "how_its_cells_were_made": "The learned potential PET-MAD-S 1.6 cooled 6 melts of about 100 atoms (starting temperature 4000 to 4400 K) at 88 to 96 K/ps, with its pressure corrected to DFT's, to 45% of their starting temperature, and then to 300 K in a few ps. VASP, in r²SCAN+rVV10 without spin, then relaxed each glass's atoms and volume at 0 K. Springs kept the hot anions from pairing. So fast a quench leaves more disorder than a real glass has, and the composition may really crystallise or unmix.", "cell": "Number 4 of 6. One cell's values scatter about the glass's.", "atoms_in_the_cell": {"Ga": 3, "Nb": 9, "O": 68, "Ta": 10, "Ti": 8}, "structure": {"method": "A learned potential's quench, last relaxed in r²SCAN+rVV10 by our DFT code.", "cubic_cell_side_angstrom": 11.106, "positions_angstrom": {"Ga": [[4.73, 6.75, 2.88], [2.41, 0.89, 6.68], [10.0, 4.86, 11.07]], "Nb": [[4.59, 8.11, 5.81], [3.99, 3.34, 8.29], [9.66, 7.87, 6.28], [6.99, 6.27, 7.91], [4.07, 2.08, 3.98], [7.62, 1.68, 7.67], [9.16, 2.43, 4.64], [2.53, 10.95, 2.07], [5.45, 4.83, 5.13]], "O": [[4.21, 6.39, 5.0], [5.97, 2.28, 7.61], [10.17, 0.83, 3.62], [0.4, 7.3, 1.04], [8.32, 2.86, 6.23], [0.31, 7.47, 7.31], [2.01, 5.62, 6.37], [9.47, 7.03, 2.89], [5.54, 2.99, 4.82], [10.42, 9.2, 5.07], [0.74, 1.37, 1.6], [3.04, 3.8, 4.28], [3.49, 1.62, 7.93], [0.97, 5.62, 3.71], [7.34, 2.11, 9.71], [5.69, 5.27, 3.3], [0.07, 4.29, 7.14], [2.38, 4.31, 8.73], [6.7, 7.42, 9.58], [1.28, 10.62, 6.28], [8.6, 3.68, 10.95], [5.38, 1.06, 3.13], [3.07, 1.67, 2.31], [6.94, 4.77, 8.94], [6.9, 5.45, 6.08], [9.95, 6.23, 5.31], [6.36, 2.53, 1.14], [7.81, 1.65, 3.69], [7.14, 10.27, 3.38], [9.21, 8.78, 10.6], [1.95, 10.35, 0.38], [8.86, 6.41, 0.29], [5.33, 8.27, 3.81], [8.56, 4.13, 3.73], [7.67, 0.23, 6.4], [8.47, 0.25, 9.06], [10.25, 9.74, 1.85], [2.29, 7.17, 8.79], [1.63, 2.58, 6.19], [0.89, 1.22, 8.29], [8.77, 1.14, 1.09], [5.47, 7.39, 7.25], [10.84, 3.61, 4.47], [3.02, 6.71, 2.27], [2.06, 4.41, 0.92], [6.39, 5.28, 0.51], [10.92, 3.01, 10.75], [10.63, 0.37, 10.43], [4.84, 3.44, 9.97], [2.78, 10.2, 8.66], [5.45, 9.84, 5.83], [10.66, 4.87, 1.77], [7.91, 8.42, 5.63], [4.47, 4.42, 6.89], [4.05, 9.98, 2.26], [7.69, 8.35, 1.53], [6.3, 10.65, 1.02], [3.47, 0.86, 5.13], [11.06, 5.54, 9.69], [9.53, 2.45, 8.47], [9.47, 9.28, 7.64], [0.51, 9.56, 9.11], [10.39, 1.33, 5.96], [2.34, 1.71, 10.5], [8.73, 6.74, 7.7], [5.39, 7.64, 1.26], [2.9, 8.54, 6.37], [1.36, 10.51, 3.47]], "Ta": [[9.71, 8.03, 1.3], [6.93, 0.98, 2.07], [6.59, 3.61, 10.69], [1.43, 5.91, 1.86], [1.61, 0.04, 9.74], [1.48, 4.28, 5.27], [6.98, 7.02, 0.24], [9.97, 5.33, 3.62], [1.09, 5.68, 8.23], [9.72, 9.98, 9.33]], "Ti": [[5.96, 9.26, 2.21], [9.26, 1.92, 10.24], [11.04, 2.42, 7.32], [1.38, 2.73, 0.49], [1.8, 8.62, 7.9], [10.3, 0.45, 1.83], [0.14, 10.77, 4.9], [7.12, 10.02, 5.26]]}}, "density": {"method": "The volume that VASP's r²SCAN+rVV10 gave after the learned potential's quench.", "known_error": "It was 4% from the measured density (root mean square) in 45 oxide glasses and dense films.", "g_per_cm3": 5.24}, "thermal_conductivity": {"method": "Calculated by the harmonic theory of Allen and Feldman, in r²SCAN+rVV10 without spin, by our plane-wave PAW DFT code. That relaxed the cell's atoms again at its volume, to 0.003 eV/Å, and found its force constants by perturbation theory, at 500 eV and Γ. They were interpolated to 4×4×4 wavevectors, with the long-ranged forces of the Born charges. A mode's diffusivity sums its couplings to the others by the heat flux, and we gave that sum's delta function a Gaussian's standard deviation of 1.1 meV, which is four spacings of the lower half of the modes. The modes have Bose–Einstein statistics, and the structure is frozen at every temperature. Anharmonicity, the long free paths of sound waves, any electrons' heat and a film's interfaces are left out.", "known_error": "It usually reads low, and it failed its check on films. For about 55 bulk oxide glasses at room temperature, it gave a median 0.8 of the measured value, and 0.65 to 1.1 for eight in ten. About a quarter of those were measured as diffusivities, which we multiplied by our own heat capacities. For 19 oxide and nitride films the median was 0.8 too, but that range was 0.5 to 1.6, and it predicted the changes between one laboratory's films no better than assuming none. In–Zn and In–Ga–Zn oxides read 0.45 to 0.75, and no oxide of Hf or Zr could be checked. Other temperatures are nearly unchecked, and the cold values can be much lower still, as Si₃N₄'s was at 100 K.", "at_300_k_w_per_m_k": 0.73, "along_x_y_and_z_at_300_k_w_per_m_k": [0.688, 0.74, 0.763], "by_temperature_w_per_m_k": {"100 K": 0.383, "150 K": 0.516, "200 K": 0.61, "250 K": 0.679, "300 K": 0.73, "400 K": 0.797, "500 K": 0.836, "600 K": 0.86}}, "dielectric_response": {"method": "Perturbation theory in r²SCAN+rVV10 by our DFT code, on a shifted 2×2×2 mesh, with the ions' part from the harmonic modes at Γ. One soft mode can dominate that part in a cell.", "known_error": "These weren't themselves checked against measurements. In 356 oxide cells both constants were a median 2% above those of a method in VASP, whose static constant erred by about 25% against measured oxides. That one was 1.6 to 1.8 times too high for five of nine films with much La or Zr, and only 0.4 to 0.6 of the four highest measured constants, those of Nb₂O₅, SrTa₂O₆, LaLuO₃ and a bismuth borate.", "electronic_dielectric_constant": 4.36, "static_dielectric_constant": 23.8, "mean_born_charges_e": {"Ga": 3.48, "Nb": 6.11, "O": -2.47, "Ta": 6.27, "Ti": 4.94}}, "run_times": ["r²SCAN+rVV10 relaxation, perturbation theory with a field and Allen–Feldman sums in our DFT code (98 atoms): 697 s on 16 vCPUs (AMD EPYC)."]}